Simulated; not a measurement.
{"formula": "Sc8O2N", "space_group": "P-3m1", "property": "orbital make-up of the electronic states", "method": {"name": "r²SCAN, with Löwdin's projections of the states", "program": "our DFT code", "known_error": "In our tests on 61 crystals, our DFT code and VASP agreed within 0.05 eV on a centre and 1 point on a share nine times in ten, but another choice of orbitals often changes a share by 10 to 60% of itself, and typically moves a centre by 0.1 eV, or by 0.3 for an early metal's d and 0.7 for a metal's p."}, "notes": ["Our DFT code projects the states on free atoms' orbitals, made orthogonal by Löwdin's method, and our own script averages over energy, so counts and shares are approximate."], "caution": "The crystal's structure or ground state is in some doubt; see the notes after the results.", "structure": {"cell": {"a": 6.661, "c": 5.47}, "sites": [["Sc", "2d", "1/3", "2/3", 0.2941], ["Sc", "6i", 0.1618, 0.8382, 0.7746], ["O", "2d", "1/3", "2/3", 0.6689], ["N", "1a", 0, 0, 0]], "relaxed_in": "r²SCAN", "starting_structure": "a calculated one from the Alexandria database"}, "values": {"filled_shells": null, "shares_at_the_fermi_level_percent": null}, "ground_state": {"method": "r²SCAN", "program": "our DFT code", "energy_above_hull_meV_per_atom": 109, "magnetic_order": "antiferromagnetic", "kind_of_order_is_decided_in_this_method": false}, "notes_on_the_results": {"notes": ["A run for this analysis departs from the ground state's: a moment differs by 0.16 μB. So one of the two isn't converged, or they are in different states. For that reason its figures, which follow, don't count as the crystal's values. Filled states per atom, of the shells that this analysis covers, with their centre, and in brackets their mean energies around the 10% and the 90% mark: Sc 3d, 1.7 electrons at −1.34 eV (−5.48 to −0.10); O 2p, 4.9 electrons at −6.06 eV (−6.27 to −5.21); N 2p, 4.3 electrons at −3.85 eV (−4.50 to −2.85). Energies are from the Fermi level, and states are counted down to −12 eV. A shell may have gaps between its marks, and a little weight in a distant band can pull either one far out. The d shell of Sc is wide enough to take in part of its neighbours' states, so its count can be too high.", "A run for this analysis departs from the ground state's: a moment differs by 0.16 μB. So one of the two isn't converged, or they are in different states. For that reason its figures, which follow, don't count as the crystal's values. States at the Fermi level, per eV and per atom of each element: Sc 3d 0.552, O 2p 0.019 and N 2p 0.020. So the states there are 86% Sc 3d, 1% O 2p and 13% in other orbitals. The d shell of Sc is wide enough to take in part of its neighbours' states, so its share can be too high. All the states, of both spins, per eV and atom: 0.465 at the Fermi level. Below it they average 1.352 over 0.3 eV and 0.755 over 1.5 eV, and above it 0.862 and 0.783. Averaged over about 0.1 eV, the curve that gives those means has 1.136 at its own Fermi level, so the figures at the Fermi level depend much on how the states are smeared and sampled. Within 1.5 eV of the Fermi level, and averaged over about 0.1 eV, that density is highest (1.31) at −0.25 eV, and stays above half of that from −0.47 to +0.68 eV. It is lowest (0.36) at the lower end of that range.", "The remaining notes are on the crystal's structure and ground state.", "The magnetic order is undecided, since the lowest states are too close to rank with confidence. Only some starts reach its moments, and DFT often gives such a metal moments that the real one lacks, so this one's may not be real."]}, "run_times": {"this_property": ["Our DFT code, r²SCAN single point with density of states, 4 runs (22 atoms, 864-point k-mesh for the density of states, spin-polarised): from 75 s (144 k-points) to 2.4 min (500 k-points) on 16 vCPUs (AMD EPYC), summing to 7.2 min."]}}